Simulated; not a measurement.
{"formula": "Ti2Se3", "space_group": "R-3c", "property": "band gap", "method": {"name": "HSE06, without phonons or spin–orbit coupling", "program": "dft", "known_error": "In our tests on 44 magnetic insulators of 3d metals, HSE06 missed the measured gap, mostly an edge of absorption, by 0.7 eV on average, and was usually too wide."}, "notes": ["The least direct gap is taken within one spin.", "HSE06's band edges were sought on its k-mesh, at points where the ground state's bands lie at or near their edges, and where its own levels pointed to a narrower gap. So a place that symmetry doesn't fix is usually taken from those bands, and is only rough.", "HSE06 can hold up moments and open a false gap in a compound that is really a metal, as many with one d electron or a mixed valence are.", "Coordinates of k are in the reciprocal axes of the conventional cell.", "The remaining notes are on the crystal's structure and ground state.", "Without a U, r²SCAN can turn an insulating sulfide or selenide with moments into a metal, as r²SCAN did GaV₄S₈ in our tests, though most such metals had no gap in HSE06 either.", "r²SCAN can give a metal moments that are too large, or that the real one lacks, and can choose the wrong order."], "caution": "Some of these results are doubtful; see the notes after them.", "values": {"band_gap_eV": 0.23, "gap_type": "indirect", "valence_top_at": "near k = (0.18, 0.18, 0)", "conduction_bottom_at": "Γ", "least_direct_gap_eV": 0.42, "least_direct_gap_at": "near k = (0.15, 0.15, 0)"}, "structure": {"cell": {"a": 6.331, "c": 18.106}, "sites": [["Ti", "12c", 0, 0, 0.1636], ["Se", "18e", 0.3305, 0, 0.25]], "relaxed_in": "r²SCAN", "starting_structure": "a calculated one from the Alexandria database"}, "ground_state": {"method": "r²SCAN", "program": "dft", "energy_above_hull_meV_per_atom": 51, "band_gap_eV": 0.0, "magnetic_order": "ferromagnetic"}, "notes_on_the_results": {"notes": ["Both edges belong to the majority spin.", "HSE06's state is the lower of two that were found with the d or f orbitals filled differently, by 50 meV per atom.", "The remaining notes are on the crystal's structure and ground state.", "The crystal lies 51 meV per atom above another structure of this formula, one from OQMD in space group P2_1/m.", "The Ti ions lie on a symmetry axis and, by a rough count from the net moment, may have their d level partly filled, and no run started from a Jahn–Teller distortion that alternates from ion to ion. So r²SCAN could have missed a gap that needs such a distortion, or an order of the orbitals or charges."]}, "run_times": {"this_property": ["HSE06 single point with band energies, 5 runs (10 atoms, 108 k-points, spin-polarised): from 2.3 min (bands at 8 k-points) to 9.8 min (bands at 15 k-points) on 16 vCPUs, summing to 25 min.", "PBEsol+U single point (10 atoms, 16 k-points, spin-polarised): 8 s on 4 vCPUs (Intel Xeon).", "PBEsol+U search for the lowest filling of the orbitals (10 atoms, 16 k-points, spin-polarised, light settings): 2.7 min on 4 vCPUs (Intel Xeon).", "PBEsol+U single point, 5 runs (10 atoms, 16 k-points, spin-polarised): 10 to 52 s each on 4 vCPUs (Intel Xeon), summing to 2.0 min.", "Together these used 6.9 vCPU-hours."]}}